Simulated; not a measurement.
{"formula": "V2O5", "space_group": "Fdd2", "property": "large polarons", "method": {"name": "r²SCAN, by Fröhlich's model and Feynman's solution of it, from the band masses, the Born charges and the vibrations at Γ", "program": "dft", "known_error": "In our tests on six simple semiconductors and halides, the electrons' coupling lay within 20% of the value that follows from measurements in five (listed by Devreese, arXiv:cond-mat/0004497) and was half of it in CuCl (whose measured phonon we took from memory), and holes, edges of d or f bands and compounds of Pb, Bi or Po weren't tested."}, "notes": ["Masses are in electron masses, at the polar phonons' energy from each band edge, and α is the Fröhlich coupling. The model leaves out short-range forces, which can trap a carrier whatever its α.", "Here k is in the reciprocal vectors of the cell that is given.", "The remaining notes are on the crystal's structure and ground state.", "In our tests on thirteen oxides of pentavalent V, the gap in r²SCAN was from 13% narrower than the measured one to 30% wider, and more often wider."], "caution": "Some of these results are doubtful; see the notes after them.", "values": {"electron_frohlich_coupling": 2.65, "electron_polaron_binding_meV": 305, "electron_polaron_mass_m_e": 5.9, "hole_frohlich_coupling": 5.26, "hole_polaron_binding_meV": null, "hole_polaron_mass_m_e": null, "mean_longitudinal_polar_phonon_meV": 112}, "structure": {"cell": {"a": 10.146, "b": 19.975, "c": 5.525}, "sites": [["V", "16b", 0.0423, 0.0802, 0], ["O", "8a", 0, 0, 0.1127], ["O", "16b", 0.1018, 0.372, 0.4539], ["O", "16b", 0.1345, 0.3213, 0.0006]], "relaxed_in": "r²SCAN", "starting_structure": "a calculated one from the Alexandria database"}, "ground_state": {"method": "r²SCAN", "program": "dft", "energy_above_hull_meV_per_atom": 52, "magnetic_order": "none"}, "notes_on_the_results": {"notes": ["ε∞ is 3.12 and ε₀ is 5.74, and 1/ε∞ − 1/ε₀, as a mean over directions, is 0.143. The longitudinal polar modes that screen most lie between 103 and 134 meV.", "Electrons, at a point near k = (0.39, 0, 0): the conductivity mass is 3.1, and α uses ⟨√m⟩² = 2.8. Summed over the polar modes, α is 2.65, and with a mean phonon of 111 meV the length √(ħ/2mω) is 3.5 Å. The polaron is bound by 305 meV, and its mass is 5.9. With the band's anisotropy, the coupling adds to the polaron's mass, to first order, as α = 3.15 would in a round band. By direction and band, the masses run from about 1.5 to 9.7 or more, so one mass stands for them only roughly. So heavy a carrier, with so short a length, may really be a small polaron, which this model doesn't describe. Many carriers would lie further from the edge than the band was followed, so the conductivity mass and the polaron's mass are rough. The band is no ellipsoid, and by a rough estimate its warping could change the polaron's mass by a tenth to a fifth.", "Holes, at Γ: the conductivity mass is 21, and α uses ⟨√m⟩² = 11. Summed over the polar modes, α is 5.26, and with a mean phonon of 112 meV the length √(ħ/2mω) is 1.8 Å. The polaron is bound by 640 meV, and its mass is 98. With the band's anisotropy, the coupling adds to the polaron's mass, to first order, as α = 5.58 would in a round band. By direction and band, the masses run from about 5.4 to 19 or more, so one mass stands for them only roughly. The polaron's binding and mass count as no value, and α is rough, since the length is too short for a model that treats the crystal as a continuum. Many carriers would lie further from the edge than the band was followed, so the conductivity mass and the polaron's mass are rough.", "Each band within 0.12 eV of an edge is calculated out to 0.4 Å⁻¹ from it, and interpolated smoothly between the calculated directions. The conductivity mass is from the carriers' mean squared speed in those bands, by Boltzmann's weights. Their kT is set to two fifths of the phonons' energy, so that a parabolic band's current would be carried at that energy.", "For the coupling and the range of masses, a band is taken as a parabola in each direction, which understates α and the polaron's mass where it flattens further out. Where it doesn't reach the phonons' energy, the parabola is fitted where it comes nearest to that, and is rough. In the coupling, a split-off band counts by its Boltzmann factor at 300 K, or is left out if it's over 0.04 eV away and flat in some direction. A polaron's mass is the conductivity mass times the factor that Feynman's whole solution gives for the ellipsoid that best fits its band.", "The stiffness against its softest strain is too small, or too uncertain, to tell whether the structure is mechanically stable.", "The remaining notes are on the crystal's structure and ground state.", "The crystal lies 52 meV per atom above another structure of this formula, one from our own calculations in space group P4/n.", "Another structure of this formula, a measured one (COD 2020756) in space group Pmmn, lies 40 meV per atom below the crystal."]}, "run_times": {"this_property": ["r²SCAN DFPT Γ-point phonons, permittivity and Born charges with their ground state (14 atoms, 48 k-points, further k-points of its own for the field's response): 34 s on 16 vCPUs (AMD EPYC).", "r²SCAN single point with band energies, 2 runs (14 atoms, 48 k-points): 10 s (bands at 56 k-points) and 11 s (bands at 99 k-points) on 16 vCPUs (AMD EPYC).", "r²SCAN single point with band energies (14 atoms, 48 k-points, bands at 1 k-point): 15 s on 4 vCPUs (AMD EPYC).", "Together these used 16 vCPU-minutes."]}}